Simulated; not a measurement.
{"property": "capture of carriers at a defect's level", "host": "β-Ga₂O₃", "formula": "Ga2O3", "space_group": "C2/m", "defect": "Sn on a site of Ga next to an interstitial O", "symbol": "Sn_Ga–O_i", "level": "(+2/+1)", "lies_on": "site 2 of Ga's 2 kinds (6 O at a mean 2.00 Å in the crystal)", "series": ["Capture at the levels of Sn_Ga–O_i in β-Ga₂O₃", "Capture at the (+2/+1) level of Sn_Ga in β-Ga₂O₃, alone and with a neighbouring defect", "Capture at the (+2/+1) level of O_i in β-Ga₂O₃, alone and with a neighbouring defect"], "method": "Every value is calculated by DFT, and not measured, in our plane-wave PAW DFT code. Each is under its method's name: the screened hybrid HSE06; DD-r²SCAN, which is r²SCAN with a share of 1/ε∞ = 0.265 of unscreened exact exchange; the middle-range hybrid HISS; or plain r²SCAN, whose gap is too narrow. The cell has 170 sites, on r²SCAN's lattice, with one mean-value k-point and smooth cutoffs centred on 510 eV (HSE06 and HISS) and 540 eV (DD-r²SCAN and r²SCAN). Each charge's start came from a search of many sites, shapes and spins in r²SCAN and HSE06, on an earlier build. HSE06 relaxed those starts. To find two states that a downhill path joins, one charge's structure is then given the other charge and relaxed. Each method relaxed both states at those spins, and followed each along the line through the minima, with closed shells kept unpolarised. Lower electronic states were searched for at both minima's structures, and not at the other points. The points take a looser SCF tolerance than the default, which moved a test's energy by under 0.2 meV. Where the carrier leaves its orbital on the defect, the difference of the two curves is extended as a straight line. Levels have Kumagai and Oba's correction (Phys. Rev. B 89, 195205), and count from that method's own band edges. The ions beyond the cell are added, as a second vibration that a point charge displaces, to the relaxation energies, Huang–Rhys factors, light, barriers and cross-sections. Cross-sections follow Alkauskas, Yan and Van de Walle (Phys. Rev. B 90, 075202), on each method's anharmonic curves. All take HSE06's electron–phonon coupling with the bands within 26 meV of the edge, uncorrected for the cell's charge, and a point charge's Sommerfeld factor at HSE06's harmonic mean mass. That analysis is by our own code. There is no spin–orbit coupling, dispersion term, vibrational entropy or narrowing of the gap by vibrations.", "lab_check": {"result": "This kind missed most of the marks that were set before it was compared with measurements. Only its levels passed. The figures are HSE06's, mostly for Si, Ge and GaN, and no gate oxide or silicon nitride was checked.", "levels": "Passed in HSE06 and DD-r²SCAN, and missed in the other two. 55 of 57 were found, and missed by 0.13 eV on average (10% of the gap), and by up to 0.67. DD-r²SCAN's missed by 0.13, HISS's by 0.18 and r²SCAN's by 0.28. Differences within a host missed by 0.14 eV, which is 90% of their mean size, though those over 0.2 eV had the right sign in 93% of pairs. The only three in oxides (Ga₂O₃ and ZnO) were all about 0.4 eV too shallow (34 to 71% of their depth). HSE06's gaps of GaN and AlN are 8% too narrow, and the other hybrids' 5 to 16% too wide. Oxides' gaps may be further off.", "relaxation_energies": "Missed. 20 were too large by 0.17 eV on average (53% of the measured mean), as an offset and not a factor, and the other hybrids' were larger still. In GaN about 0.07 eV of that comes from how the measured ones are defined. Changes within a host were good to 28%, and those over 0.1 eV had the right sign in 96% of pairs. Ten phonon energies were 37% too low, largely as they leave out the ions beyond the cell.", "light": "Missed. All 16 energies were too low, by 0.45 eV on average (17%; DD-r²SCAN's missed by 12% and HISS's by 11%) and by up to 1.3 in ZnO, though changes over 0.2 eV within a host all had the right sign. Ten widths in GaN were within 11% on average, but their order was unreliable.", "cross_sections": "Missed badly. 30 of 44 got a value. The 16 that release under three times their relaxation energy were off by a median factor of 10, and by up to 10⁵. The other 14 were off by a median factor of about 6,000, and by up to 10¹⁰ or more, nearly all too low, as were all 7 at attractive centres.", "barriers": "Missed. The cross-sections' own had a value for only 11, which missed by 0.02 eV on average, or as much as their size. Of the 16 classical barriers on the curves, 8 were under 0.1 eV, and the rest were 0.12 to 2.3 eV. So a high barrier or a small cross-section here doesn't show that the real capture is slow."}, "known_error": "A random sample, of 69 levels of 25 defects, was repeated in HSE06 in a cell about twice as large, at one k-point. In gaps over 2 eV the levels moved by 0.3% of the gap on average, the relaxation energies by 1.5% of their mean and the barriers by 5% of theirs. In narrower gaps those were 1.3%, 7% and 27%, the last mostly in a few cases. Cross-sections typically moved under twofold, but at worst by over 10⁵ (in Ge). By the later, fuller set of those repeats, about one in nine distances between the minima, and one in seven Huang–Rhys factors, moved by 10% or more. Searching 26 crossings in all coordinates changed their barriers by about 20% of their mean, and lowered 5 by over 0.1 eV. In a small cell, VASP's HSE06 repeated 172 sums of the two relaxation energies to 0.3% of their mean in the wider gaps, and to 0.5% in the narrower. In one more it ended in another electronic state, and was 55% higher. A barrier that rests on an extended curve is rough. Searching 61 defects again, with three times the random moves, found a lower state at 7 of their 183 stable charges (4%).", "definitions": "Q is the mass-weighted distance along the straight line from the higher charge's minimum (x = 0) to the lower's (x = 1). A charge's relaxation energy is its energy at the other's structure above its own minimum. Its phonon energy is from the cell's curvature along Q about that minimum, and its Huang–Rhys factor counts the phonons in its relaxation. A barrier on the curves is the least classical energy at which the two states meet, with the carrier at its band's edge. Tunnelling or a crossing off the line can make a real activation energy far lower, and a repulsive centre's field adds to it. Marcus's is (released − λ)²/4λ, for the mean relaxation energy λ, where the two are within twofold. A capture is inverted if it releases more than the final charge's relaxation energy. Light's energies are vertical ones, between the level and that band's edge. They're given where they lie in the gap and both charges keep the carrier on the defect, and don't show that it glows. A width is at half height, for a Gaussian. It takes one vibration along the line for all those in the cell, and so is narrower than they would give wherever soft and stiff ones both take part. A cross-section is for direct capture by many phonons alone, into one final structure, and is the coefficient over √(3kT/m), with the density-of-states mass. It leaves out capture through excited or hydrogen-like states, other vibrations, Auger capture and light, so a real one can be far larger. The carrier is taken to be in its band, though many oxides trap holes by themselves. A host's atom between the sites, with an empty site beside it, has sometimes just swung aside by about 1 Å, with its bonds whole. A small v is a vacancy.", "notes_with_values_in_HSE06_unless_they_name_another_method": ["In this host HSE06 traps a hole with no defect, about 0.24 eV from its band's edge. So a defect binds one only by as much as its level is deeper than that."], "band_gap_eV": {"HSE06": 4.21, "DD-r²SCAN": 5.54, "HISS": 5.39, "r²SCAN": 3.02}, "level_above_valence_band_eV": {"HSE06": 1.1, "DD-r²SCAN": 1.8, "HISS": 1.69, "r²SCAN": 0.28}, "distance_between_the_minima_u½Å": {"HSE06": 3.75, "DD-r²SCAN": 3.81, "HISS": 3.84, "r²SCAN": 3.43}, "longest_move_of_an_atom_Å": {"HSE06": 0.3, "DD-r²SCAN": 0.31, "HISS": 0.31, "r²SCAN": 0.28}, "part_of_each_relaxation_energy_from_ions_beyond_the_cell_eV": 0.3, "states": [{"charge": 2, "net_spin_μB": 1, "structure_in_HSE06": "One Sn lies on a 6-fold site of Ga, with 7 O at 2.01 to 2.61 Å. One O lies between the sites, with 1 O at 1.32 Å. Those two atoms are 2.61 Å apart.", "relaxation_is_a_rough_one_from_an_extended_curve_in": "r²SCAN", "relaxation_energy_eV": {"HSE06": 1.47, "DD-r²SCAN": 1.66, "HISS": 1.76, "r²SCAN": 1.24}, "phonon_energy_meV": {"HSE06": 28, "DD-r²SCAN": 29, "HISS": 29, "r²SCAN": 26}, "Huang_Rhys_factor": {"HSE06": 46.0, "DD-r²SCAN": 51.0, "HISS": 54.0, "r²SCAN": 40.0}}, {"charge": 1, "net_spin_μB": 0, "structure_in_HSE06": "One Sn lies on a 6-fold site of Ga, with 6 O at 2.01 to 2.13 Å. One O lies between the sites, with 1 O at 1.43 Å and 2 Ga at 2.14 Å. Those two atoms are 2.62 Å apart.", "relaxation_energy_eV": {"HSE06": 1.77, "DD-r²SCAN": 1.86, "HISS": 1.93, "r²SCAN": 1.52}, "phonon_energy_meV": {"HSE06": 32, "DD-r²SCAN": 33, "HISS": 33, "r²SCAN": 32}, "Huang_Rhys_factor": {"HSE06": 49.0, "DD-r²SCAN": 52.0, "HISS": 53.0, "r²SCAN": 42.0}}], "electron_capture": {"reaction": "Sn_Ga–O_i(+2) + e⁻ → Sn_Ga–O_i(+1)", "centre": "attractive", "energy_released_eV": {"HSE06": 3.11, "DD-r²SCAN": 3.75, "HISS": 3.7, "r²SCAN": 2.74}, "Marcus's_barrier_eV": {"HSE06": 0.34, "DD-r²SCAN": 0.56, "HISS": 0.47, "r²SCAN": 0.34}, "emitted_light_eV": {"HSE06": 1.34, "DD-r²SCAN": 1.88, "HISS": 1.78, "r²SCAN": 1.22}, "its_width_at_0_K_eV": {"HSE06": 0.6, "DD-r²SCAN": 0.61, "HISS": 0.62, "r²SCAN": 0.57}, "absorbed_light_that_frees_the_carrier_eV": {"DD-r²SCAN": 5.41}, "doubts_on_the_cross_section": "The coupling along the line is very weak, as it is where symmetry forbids it, so other vibrations, or a band just past the edge, may carry the capture. With the coupling at Sn_Ga–O_i(+2) instead, HSE06 gives 2e-22 cm². An attractive centre often captures much faster through its hydrogen-like states.", "direct_multiphonon_cross_section_at_300_K_cm²": {"HSE06": 5.1e-20, "DD-r²SCAN": 7.8e-23, "HISS": 4.6e-22, "r²SCAN": 9.4e-20}, "its_range_among_the_hybrids_in_decades": 2.8, "in_HSE06": {"coupling_eV_per_u½Å": 0.0006, "coupling_taken_at": "Sn_Ga–O_i(+1)", "Sommerfeld_factor_at_300_K": 15.0, "coefficient_at_300_K_cm³_per_s": 1.1e-12, "cross_section_cm²": {"150 K": 1e-20, "450 K": 1.8e-19}, "its_activation_energy_near_300_K_eV": 0.08}}, "hole_capture": {"reaction": "Sn_Ga–O_i(+1) + h⁺ → Sn_Ga–O_i(+2)", "centre": "repulsive", "energy_released_eV": {"HSE06": 1.1, "DD-r²SCAN": 1.8, "HISS": 1.69, "r²SCAN": 0.28}, "barrier_rests_on_an_extended_curve_in": "DD-r²SCAN and r²SCAN", "barrier_on_the_curves_eV": {"HSE06": 0.03, "DD-r²SCAN": 0.0, "HISS": 0.0}, "Marcus's_barrier_eV": {"HSE06": 0.04, "DD-r²SCAN": 0.0, "HISS": 0.0, "r²SCAN": 0.22}, "emitted_light_eV": {"DD-r²SCAN": 0.13}, "absorbed_light_that_frees_the_carrier_eV": {"HSE06": 2.87, "DD-r²SCAN": 3.66, "HISS": 3.61, "r²SCAN": 1.8}, "doubts_on_the_cross_section": "A point charge overstates the repulsion of so heavy or weakly screened a carrier.", "direct_multiphonon_cross_section_at_300_K_cm²": {"HSE06": 5.5e-22, "DD-r²SCAN": 1.8e-21, "HISS": 1.7e-21, "r²SCAN": "under 1e-24"}, "its_range_among_the_hybrids_in_decades": 0.5, "in_HSE06": {"coupling_eV_per_u½Å": 0.0015, "coupling_taken_at": "Sn_Ga–O_i(+2)", "Sommerfeld_factor_at_300_K": 1.4e-05, "coefficient_at_300_K_cm³_per_s": 3.3e-15, "cross_section_cm²": {"150 K": 1.6e-23, "450 K": 2.9e-21}, "its_activation_energy_near_300_K_eV": 0.12}}, "agreement_between_methods": {"the_level_lies": {"in the gap's lower half": "HSE06, DD-r²SCAN, HISS and r²SCAN"}, "the_lower_barrier_on_the_curves_is": {"the hole's": "HSE06, DD-r²SCAN and HISS", "neither, within 0.05 eV or both too high": "r²SCAN"}, "the_electron's_capture_is": {"inverted": "HSE06, DD-r²SCAN, HISS and r²SCAN"}, "the_hole's_capture_is": {"not inverted": "HSE06, HISS and r²SCAN", "inverted": "DD-r²SCAN"}, "range_of_λ_among_the_hybrids_as_percent_of_its_mean": 13}, "atoms_in_HSE06": {"orbital_that_takes_the_carrier": "By Löwdin's projections at x = 0.5 and one k-point, which can make like atoms differ, it has 56% on O1 (mostly p), 17% on O2 (mostly p), 8% on O4 (mostly p) and 7% on O5 (mostly p), and 1% on the half of the atoms that is furthest from the defect.", "bonds_and_near_distances_that_change_most_Å_from_+2_to_+1": ["Ga2–O1 2.508 → 2.143", "Ga1–O1 2.504 → 2.143", "Ga5–O2 2.255 → 2.104", "O2–Ga4 2.251 → 2.108", "O2–O1 1.318 → 1.427", "Ga6–O9 2.094 → 2.007"], "columns": "atom | place at x = 0, in Å from the defect's middle | move to x = 1, in Å | moments at x = 0 and 1, in μB | Bader charges likewise", "nearest_atoms": ["Sn1 | -0.81 0.00 1.02 | 0.01 0.00 -0.02 | 0.00 0.00 | 2.63 2.62", "O1 | 0.81 0.00 -1.02 | -0.23 0.00 -0.20 | 0.60 0.00 | -0.29 -0.70", "O2 | 2.11 0.00 -1.22 | -0.12 -0.01 -0.17 | 0.24 0.00 | -0.58 -0.77", "O3 | -2.79 0.00 0.68 | -0.01 0.00 0.03 | 0.00 0.00 | -1.33 -1.33", "O4 | -0.59 1.64 -0.15 | -0.08 0.06 0.08 | 0.05 0.00 | -1.29 -1.32", "O5 | -0.58 -1.64 -0.15 | -0.08 -0.06 0.08 | 0.05 0.00 | -1.29 -1.32", "O6 | 1.15 0.00 1.73 | 0.00 -0.01 -0.06 | 0.00 0.00 | -1.34 -1.34", "O7 | -0.95 1.52 2.46 | 0.00 -0.01 0.03 | 0.00 0.00 | -1.34 -1.34", "O8 | -0.95 -1.52 2.46 | 0.00 0.00 0.03 | 0.00 0.00 | -1.34 -1.34", "Ga1 | -0.91 1.54 -1.99 | 0.12 -0.05 0.06 | 0.00 0.00 | 2.00 2.02", "Ga2 | -0.91 -1.55 -1.99 | 0.12 0.06 0.06 | 0.00 0.00 | 2.00 2.02", "Ga3 | 2.67 0.00 0.72 | -0.12 -0.01 -0.23 | 0.00 0.00 | 1.99 1.99", "O9 | 0.49 1.52 -3.23 | 0.01 0.04 -0.07 | 0.00 0.00 | -1.33 -1.34", "Ga4 | 2.41 1.65 -2.72 | -0.03 -0.04 0.04 | 0.01 0.00 | 2.04 2.05", "Ga5 | 2.41 -1.65 -2.72 | -0.03 0.04 0.03 | 0.01 0.00 | 2.04 2.05", "Ga6 | 0.60 3.04 -4.67 | 0.01 -0.01 0.00 | 0.00 0.00 | 2.05 2.05"]}, "curves_in_HSE06": {"columns": "x | Q in u½Å | the cell's energy in eV above its own minimum, of Sn_Ga–O_i(+2) | of Sn_Ga–O_i(+1). Brackets mark a point that the curve leaves out, as one charge's electrons are changing their state there or before it, and a dash one that wasn't obtained.", "points": ["-1.40 | -5.25 | 2.607 | (6.738)", "-1.03 | -3.87 | 1.404 | (5.227)", "-0.68 | -2.54 | 0.602 | 3.822", "-0.33 | -1.24 | 0.143 | 2.504", "0.00 | 0.00 | 0.000 | 1.473", "0.25 | 0.94 | 0.080 | 0.859", "0.50 | 1.87 | 0.316 | 0.397", "0.75 | 2.81 | 0.694 | 0.103", "1.00 | 3.75 | 1.176 | 0.000", "1.29 | 4.85 | (1.618) | 0.159", "1.56 | 5.86 | – | 0.621", "1.83 | 6.86 | – | 1.422", "2.10 | 7.86 | – | 2.623"]}, "host_crystal": {"primitive_cell_Å": ["0.0000 3.0398 0.0000", "-1.3888 0.0000 5.6410", "6.1283 -1.5199 0.0022"], "supercell_matrix": [[-2, -2, -1], [-4, 1, 0], [1, -1, -2]], "nearest_image_Å": 12.6, "means_over_directions_in_r²SCAN": {"optical_permittivity": 3.78, "static_permittivity": 11.0, "mean_longitudinal_optical_phonon_meV": 80}, "masses_of_one_band_and_valley_in_HSE06": {"electron": {"density_of_states": 0.27, "harmonic_mean": 0.27}, "hole": {"density_of_states": 3.7, "harmonic_mean": 3.6}}}, "notes_on_the_results": {"notes_with_values_in_HSE06_unless_they_name_another_method": ["In the search for starts this pair at +2 and +1 lay above its separated parts at every Fermi level, so there it isn't bound, and would last only while they can't move."]}, "run_times": ["HSE06 relaxation and search for lower electronic states in our DFT code, 3 runs (171 atoms): 21 to 28 s each on one H100.", "HSE06 in our DFT code: both charges' relaxations, the points of both curves, and the searches for lower electronic states (171 atoms): 201 s on one H100.", "HSE06 relaxation of the perfect supercell, and band edges in the primitive cell, in our DFT code (170 atoms): 19 s on one H200.", "HSE06 electron–phonon couplings with the band edges in our DFT code (171 atoms): 178 s on one H100.", "DD-r²SCAN in our DFT code: both charges' relaxations, the points of both curves, and the searches for lower electronic states (171 atoms): 249 s on one H100.", "DD-r²SCAN relaxation of the perfect supercell, and band edges in the primitive cell, in our DFT code (170 atoms): 17 s on one H200.", "HISS in our DFT code: both charges' relaxations, the points of both curves, and the searches for lower electronic states (171 atoms): 312 s on one H100.", "HISS relaxation of the perfect supercell, and band edges in the primitive cell, in our DFT code (170 atoms): 51 s on one H200.", "r²SCAN in our DFT code: both charges' relaxations, the points of both curves, and the searches for lower electronic states (171 atoms): 1,092 s on 32 vCPUs (AMD EPYC 9755).", "r²SCAN relaxation of the perfect supercell, and band edges in the primitive cell, in our DFT code (170 atoms): 20 s on 32 vCPUs (AMD EPYC)."]}